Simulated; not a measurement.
{"formula": "MgCdTe2", "space_group": "Pmn2_1", "property": "point defect", "of": {"defect": "Mg vacancy"}, "method": {"name": "HSE06 supercell at one k-point, with the atoms held where r²SCAN+rVV10 left them after a search in PBEsol, and corrected for its size", "program": "VASP 6.6.1, with our DFT code for the band gap and the permittivities, and pydefect 0.10.1 for the correction", "known_error": "This sort of defect wasn't checked systematically, but donors' levels deeper than 0.1 eV were 0.3 eV from measured ones on average, and anion vacancies' 0.5 eV; it binds localised holes less deeply than our study in r²SCAN, by up to 2 eV in the widest gaps."}, "notes": ["Charges from +4 to −2 were calculated, in a supercell of 48 atoms whose images lie 10.9 Å apart. There, at one mean-value k-point, away from Γ, VASP relaxed 38 defect structures with PBEsol, and then, with r²SCAN+rVV10, the best at each charge that the defect held. A relaxation stops, often at its first step in the second functional, once it is predicted to gain under 4 meV more in the first or 8 meV in the second, and that gain is counted. One that runs out of steps may have up to 50 meV left. The size correction (after Kumagai and Oba) uses a static permittivity of 8.4 to 8.8 by axis.", "The remaining notes are on the crystal's structure and ground state.", "The gap in r²SCAN+rVV10 is typically 20 to 30% too narrow, by our tests.", "With spin–orbit coupling a gap in r²SCAN+rVV10 is usually too narrow, so it needn't be nearer the real one than the gap without."], "caution": "Some of these results are doubtful; see the notes after them.", "structure": {"cell": {"a": 4.587, "b": 7.908, "c": 7.498}, "sites": [["Mg", "2a", 0, 0.0815, 0], ["Cd", "2a", 0, 0.4142, 0.4996], ["Te", "2a", 0, 0.0777, 0.372], ["Te", "2a", 0, 0.4134, 0.8768]], "relaxed_in": "r²SCAN+rVV10", "starting_structure": "a calculated one from the Alexandria database"}, "values": {"host_band_gap_eV": 2.35, "stable_charges": [2, 0, -2], "further_charges_may_be_stable": true, "transition_levels": [{"charges": "+2/0", "above_valence_band_eV": 0.47, "below_conduction_band_eV": 1.88}, {"charges": "0/-2", "above_valence_band_eV": 0.83, "below_conduction_band_eV": 1.52}]}, "ground_state": {"method": "r²SCAN+rVV10", "program": "our DFT code", "energy_above_hull_meV_per_atom": 3, "magnetic_order": "none"}, "notes_on_the_results": {"notes": ["VASP then ran HSE06 on six of the defect's structures and on the perfect cell, with the atoms held. Those are the states that were stable in r²SCAN or might become so, and the hybrid hasn't tested any other charge. The valence-band top is the perfect cell's highest level, moved by r²SCAN's step from its k-point to the true top, and the gap of 2.4 eV is HSE06's by our DFT code. These values leave out spin–orbit coupling, which narrows the ground state's gap by 0.22 eV.", "As the Fermi level rises through the gap, the defect's charge goes from +2 to 0, then −2. (+2/0) lies 0.47 eV above the valence-band top and 1.88 eV below the conduction-band bottom. It takes more than one electron at once, and there the charge +1 lies at most 0.47 eV higher (which is what a free hole adds to the charge of 0), so the size of any negative U isn't known. (0/−2) lies 0.83 eV above the valence-band top and 1.52 eV below the conduction-band bottom. It takes more than one electron at once, but there the charge −1 lies 0.04 eV higher, so near that a negative U isn't shown.", "Counting from the valence-band top, the study from r²SCAN+rVV10's energies, in the same gap, has (+2/0) at 0.33 eV; (0/−1) unsettled at 0.39 eV; (−1/−2) at 1.04 eV. That study's energy at a charge of −1 isn't plain r²SCAN's, whose self-interaction tends to spread a carrier. The trapped hole's energy is taken from its orbital, as calculated in the same structure without that carrier.", "At a charge of −2, its 4 nearest Te (at first 2.79 Å away) move about 0.2 Å inwards. At a charge of 0, its 4 nearest Te (at first 2.79 Å away) move by 0.1 to 0.7 Å inwards, and two Te have formed a bond of 2.85 Å. At a charge of +2, one Te atom nearby moves 3.4 Å, into the empty site, and then has 3 Te at 2.95 Å.", "With self-interaction taken out, the study in r²SCAN traps a hole 1.04 eV from the valence-band top, at a charge of −1. Methods can differ by half an eV or more on such a carrier, even on one structure.", "At a charge of +2 and 0 at least one starting structure didn't settle, or rearranged the whole cell, and is left out. At a charge of 0 or above, the vacancy's holes can bond the anions around it in many ways. So further starting structures brought those anions together, or moved one towards the empty site. The most promising new structures, if any, were also relaxed in r²SCAN+rVV10, and count where it finds them clearly lower. A still lower one isn't ruled out.", "At a charge of +2 it has in effect become Te on Mg's site beside a vacancy of Te. No barrier to that change was calculated, so a plain vacancy may persist, with other levels. Only the nearest neighbours are listed, so longer bonds may be left out.", "Another form of this crystal is 1 meV per atom lower, so this one may be unstable to a distortion that this supercell can't hold."]}, "run_times": {"this_property": ["Our DFT code, r²SCAN single point, 2 runs (8 atoms): 7 s (45 k-points) and 14 s (144 k-points) on 4 vCPUs (AMD EPYC).", "Our DFT code, r²SCAN single point with band energies, 2 runs (8 atoms, 45 k-points): 6 s (bands at 4 k-points) and 11 s (bands at 48 k-points) on 4 vCPUs (AMD EPYC).", "Our DFT code, HSE06 single point with band energies (8 atoms, 45 k-points, bands at 2 k-points): 65 s on 16 vCPUs (AMD EPYC).", "Our DFT code, r²SCAN single point with band energies (8 atoms, 72 k-points, bands at 4 k-points): 13 s on 4 vCPUs (AMD EPYC).", "Our DFT code, r²SCAN DFPT Γ-point phonons, permittivity and Born charges with their ground state (8 atoms, 54 k-points, further k-points of its own for the field's response): 58 s on 16 vCPUs (AMD EPYC).", "pydefect, finite-size charge corrections, 45 runs: 2 to 4 s each on 4 vCPUs (AMD EPYC), summing to 2.1 min.", "Its runs, timed or not, include those on the perfect crystal, and the semilocal search for the defect's structures."]}}